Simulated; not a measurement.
{"material": "amorphous SiO₂/largely crystalline HfO₂ with an oxide layer of 50% Ca and 50% Y", "family": "dipole layers between amorphous silica and largely crystalline hafnia", "design": {"dopant": "Ca", "codopant": "Y", "share": 50}, "added_cations_1e14_per_cm2": {"Ca": 3.63, "Y": 3.63}, "method": "Learned potentials made this structure. NEP89 quenched the two films, and PET-MAD relaxed them, and then, with every mass set to 25 u, melted the middle of the stack at 5000 K, held it at 3200 K for 4.5 ps, cooled it to 1400 K in 9 ps and then to 100 K, and relaxed it. r²SCAN at 500 eV (PAW, Γ point, dipole correction) then relaxed it for up to 12 steps, towards 0.12 eV/Å. Atoms tagged 0 stayed where the potentials put them, and those tagged 2 moved as one body. The undoped stacks' and crystalline oxides' values were calculated beforehand in the DFT code, with the same PAW files. A threshold shift is the vacuum step of a blank, which is the same stack with a layer of HfO₂, less this stack's.", "check_against_measurements": "This method missed its check: for six elements, differences between mean shifts were 0.32 V off, where 0.25 was allowed and predicting no change gives 0.44. That supports a large change's direction, and not its size. The other quantities are unchecked. No measured shift was compared for Ca. Measured with Y alone, in other stacks: −0.14 V for 0.1 nm of its oxide, and −0.22 V for 0.7 nm (Zheng et al., IEEE Transactions on Electron Devices, 2022).", "limits": "There is no silicon channel, gate metal or fixed charge, and the layer was put at the interface by hand. The potentials have no explicit long-range electrostatics. PET-MAD's energies favour large dipoles more than r²SCAN's do, so it probably exaggerates differences between layers. The slab's free faces can set its gap. The melt's height is fixed by an assumed volume for each oxide, which the added thickness mostly repeats.", "note": "This is one small glass. Its step scatters from glass to glass by 0.6 to 1.2 V, depending on the layer, so only the mean of many is a prediction. A state's shares are as the DFT code divides it among the atoms, and another division would give other shares.", "zero_of_the_shifts": "The blank only adds HfO₂ to HfO₂, which should shift nothing, yet its vacuum step lies 0.26 ± 0.05 V from that of the stack with no layer, for an unknown cause. So the zero of these shifts is unsure by about that much, and those from the blank were mostly more negative than the measured ones.", "threshold_shift_of_all_cells_V": {"mean": -0.735, "standard_error": 0.08, "cells": 128, "mean_from_the_stack_with_no_layer": -0.47}, "r2SCAN": {"vacuum_step_hafnia_less_silica_eV": -1.201, "slab_gap_eV": 4.282, "highest_filled_state_shares": {"Si": 0.04, "O": 0.94, "Hf": 0.0, "Y": 0.0, "Ca": 0.02}, "lowest_empty_state_shares": {"Si": 0.0, "O": 0.4, "Hf": 0.59, "Y": 0.01, "Ca": 0.0}, "threshold_shift_V": -0.583, "largest_force_left_eV_per_angstrom": 0.091, "dopants": {"Ca": {"effective_coordination_number": 4.84, "oxygen_bond_angstrom": 2.313, "share_of_its_oxygens_on_Si": 0.56, "share_of_its_oxygens_on_Hf": 0.5}, "Y": {"effective_coordination_number": 6.02, "oxygen_bond_angstrom": 2.286, "share_of_its_oxygens_on_Si": 0.36, "share_of_its_oxygens_on_Hf": 0.76}}, "Si_O_Si_bridges": 40, "oxygens_on_one_Si": 16, "O_O_bonds": 0}, "structure_from_the_learned_potentials": {"cell_angstrom": [10.5, 10.5, 29.0], "elements": "Si Si Si O O Si O Si O O O O O Si O Si O Si O O O Si O O Si O O O O O Si Si Si O Si Si O Si O O O O Si O Si O O O O O Si Si O O O Si Si O O O Si O O Si O O O O O O O O O O Hf O Hf Hf Hf O O Hf O O O O O O Hf Hf O Hf Hf O O Hf Hf O O Hf Hf Hf O O O Hf O Hf O Hf Hf O O O O O Hf O O Hf O O O O O O O O O O Hf O O O O O Hf O O Hf O O O Hf O O Y O O Y Ca O Y O Y Ca O O O Ca Ca O", "tags": "011111111000010101011101111100100011001111100111110000000001000010010111211122221121122112212122121221212111221211121122111121211211222121222221111111111111111111", "positions_angstrom": [[6.223, 4.49, 6.535], [6.428, 4.365, 9.665], [8.546, 2.387, 10.692], [2.918, 5.53, 11.612], [2.008, 10.052, 11.074], [1.58, 5.893, 10.735], [0.991, 4.897, 9.541], [10.38, 7.487, 12.432], [0.317, 5.965, 11.81], [4.187, 0.811, 5.884], [7.568, 8.087, 5.986], [6.368, 3.982, 8.062], [7.666, 4.291, 5.787], [5.171, 7.616, 14.667], [9.73, 7.758, 7.467], [4.772, 2.354, 11.395], [4.166, 2.169, 8.078], [6.947, 9.473, 16.105], [9.373, 4.705, 7.721], [1.027, 7.944, 13.454], [3.307, 2.577, 11.978], [0.438, 1.722, 14.816], [4.89, 8.663, 6.339], [9.562, 2.593, 14.876], [6.158, 5.012, 13.822], [7.741, 3.73, 10.344], [8.971, 7.286, 13.169], [8.916, 2.22, 12.237], [3.679, 10.112, 8.178], [10.27, 10.38, 7.194], [7.237, 10.215, 9.451], [9.988, 9.17, 8.208], [6.169, 7.696, 6.795], [6.127, 0.39, 8.36], [6.122, 7.536, 9.968], [4.252, 6.407, 12.032], [9.416, 6.224, 5.437], [9.2, 7.764, 5.932], [9.97, 2.863, 9.961], [4.195, 7.397, 13.364], [5.751, 1.996, 12.652], [10.352, 8.486, 11.156], [1.301, 8.834, 10.399], [8.571, 9.499, 8.885], [10.389, 3.931, 8.734], [6.654, 9.036, 10.487], [7.822, 1.036, 10.21], [5.212, 3.58, 10.384], [1.991, 7.357, 10.255], [7.591, 4.298, 13.666], [9.216, 4.729, 6.091], [3.746, 9.859, 6.558], [6.428, 7.874, 8.418], [5.076, 3.48, 5.929], [2.205, 9.547, 6.017], [0.645, 10.102, 5.861], [0.906, 2.618, 6.192], [0.977, 9.071, 8.828], [0.717, 1.18, 5.389], [6.643, 5.962, 9.959], [3.995, 2.358, 6.458], [5.842, 6.102, 6.496], [2.51, 2.918, 6.066], [4.596, 0.791, 8.84], [4.615, 1.012, 10.415], [0.59, 2.769, 7.812], [10.373, 3.712, 5.515], [10.004, 5.219, 15.009], [10.183, 8.895, 5.166], [4.47, 7.428, 16.078], [5.375, 5.307, 12.429], [1.367, 2.347, 16.025], [9.662, 4.676, 22.012], [6.57, 7.646, 19.071], [7.926, 6.362, 18.363], [2.012, 8.39, 16.835], [0.913, 0.541, 22.305], [6.162, 8.449, 23.402], [2.658, 3.203, 23.404], [6.162, 9.923, 22.012], [4.134, 1.697, 16.361], [8.759, 6.815, 15.11], [6.161, 1.951, 21.819], [6.614, 2.359, 18.799], [6.266, 10.059, 17.555], [4.41, 1.906, 23.777], [0.912, 1.911, 23.777], [2.542, 0.287, 18.124], [6.087, 3.986, 19.847], [9.662, 3.205, 23.404], [2.663, 9.926, 22.018], [9.781, 9.53, 19.64], [6.159, 3.202, 23.404], [4.137, 8.708, 18.83], [0.912, 7.159, 23.778], [9.665, 8.454, 23.406], [7.96, 1.274, 17.643], [2.662, 1.953, 21.818], [6.137, 5.049, 18.195], [4.412, 0.539, 22.304], [4.409, 5.788, 22.297], [9.196, 4.004, 16.41], [6.165, 7.2, 21.815], [10.288, 7.655, 16.072], [7.908, 1.906, 23.775], [2.532, 2.145, 17.621], [0.861, 5.418, 20.268], [2.598, 4.606, 19.668], [7.913, 7.156, 23.771], [0.911, 5.792, 22.301], [1.17, 9.026, 15.105], [0.908, 4.353, 23.83], [9.903, 5.273, 17.963], [2.389, 5.862, 18.154], [9.432, 10.468, 18.0], [4.41, 4.347, 23.825], [0.764, 7.092, 17.892], [1.442, 3.049, 19.111], [9.668, 1.955, 21.82], [2.662, 8.452, 23.404], [3.933, 3.422, 18.475], [4.464, 0.19, 20.266], [7.843, 10.318, 20.1], [7.888, 5.027, 20.055], [7.91, 4.349, 23.826], [9.368, 7.694, 18.803], [9.664, 9.926, 22.017], [7.701, 8.106, 16.387], [5.792, 9.176, 14.925], [6.161, 4.673, 22.012], [2.626, 9.716, 19.794], [9.326, 2.681, 18.0], [4.413, 7.154, 23.77], [2.66, 7.203, 21.817], [9.672, 7.205, 21.818], [0.851, 0.24, 20.256], [7.91, 5.788, 22.299], [1.167, 8.368, 19.411], [2.659, 4.675, 22.015], [7.912, 0.538, 22.304], [4.414, 9.596, 23.829], [7.91, 9.598, 23.83], [0.914, 9.601, 23.834], [6.01, 9.468, 19.608], [7.692, 0.323, 15.651], [4.468, 5.282, 20.237], [7.502, 2.028, 13.981], [1.148, 2.129, 13.433], [7.864, 5.524, 16.464], [3.885, 9.669, 16.664], [9.926, 4.141, 13.08], [4.73, 7.338, 10.781], [5.465, 3.407, 16.79], [0.07, 0.167, 14.998], [9.958, 3.794, 19.787], [1.471, 1.605, 11.262], [5.19, 4.188, 14.812], [2.824, 10.102, 14.858], [7.45, 2.766, 16.218], [3.416, 1.786, 14.109], [4.537, 6.664, 18.166], [6.448, 6.587, 14.393]]}, "structure_after_r2SCAN": {"cell_angstrom": [10.5, 10.5, 29.0], "elements": "Si Si Si O O Si O Si O O O O O Si O Si O Si O O O Si O O Si O O O O O Si Si Si O Si Si O Si O O O O Si O Si O O O O O Si Si O O O Si Si O O O Si O O Si O O O O O O O O O O Hf O Hf Hf Hf O O Hf O O O O O O Hf Hf O Hf Hf O O Hf Hf O O Hf Hf Hf O O O Hf O Hf O Hf Hf O O O O O Hf O O Hf O O O O O O O O O O Hf O O O O O Hf O O Hf O O O Hf O O Y O O Y Ca O Y O Y Ca O O O Ca Ca O", "tags": "011111111000010101011101111100100011001111100111110000000001000010010111211122221121122112212122121221212111221211121122111121211211222121222221111111111111111111", "positions_angstrom": [[6.223, 4.49, 6.535], [6.319, 4.38, 9.661], [8.44, 2.411, 10.689], [2.802, 5.527, 11.579], [1.711, 10.113, 11.162], [1.453, 5.909, 10.76], [0.944, 4.914, 9.542], [10.112, 7.473, 12.353], [0.16, 5.964, 11.794], [4.187, 0.811, 5.884], [7.568, 8.087, 5.986], [6.368, 3.982, 8.062], [7.666, 4.291, 5.787], [4.806, 7.776, 14.572], [9.73, 7.758, 7.467], [4.566, 2.405, 11.333], [4.166, 2.169, 8.078], [6.502, 9.595, 16.09], [9.373, 4.705, 7.721], [0.679, 8.013, 13.414], [3.058, 2.581, 11.813], [0.088, 1.93, 14.796], [4.89, 8.663, 6.339], [9.19, 2.771, 14.846], [5.836, 5.121, 13.797], [7.599, 3.731, 10.384], [8.674, 7.202, 13.022], [8.75, 2.275, 12.247], [3.679, 10.112, 8.178], [10.27, 10.38, 7.194], [7.227, 10.2, 9.446], [9.988, 9.17, 8.208], [6.169, 7.696, 6.795], [6.127, 0.39, 8.36], [6.061, 7.548, 9.952], [4.082, 6.498, 11.932], [9.416, 6.224, 5.437], [9.2, 7.764, 5.932], [9.868, 2.898, 9.949], [3.921, 7.518, 13.218], [5.473, 2.123, 12.662], [10.128, 8.439, 11.051], [1.131, 8.861, 10.435], [8.571, 9.499, 8.885], [10.389, 3.931, 8.734], [6.624, 9.031, 10.484], [7.798, 1.026, 10.208], [5.056, 3.633, 10.34], [1.865, 7.404, 10.374], [7.263, 4.384, 13.726], [9.216, 4.729, 6.091], [3.746, 9.859, 6.558], [6.428, 7.874, 8.418], [5.076, 3.48, 5.929], [2.205, 9.547, 6.017], [0.645, 10.102, 5.861], [0.906, 2.618, 6.192], [0.977, 9.071, 8.828], [0.717, 1.18, 5.389], [6.554, 5.972, 9.961], [3.995, 2.358, 6.458], [5.842, 6.102, 6.496], [2.51, 2.918, 6.066], [4.596, 0.791, 8.84], [4.593, 1.025, 10.411], [0.59, 2.769, 7.812], [10.373, 3.712, 5.515], [9.597, 5.393, 15.027], [10.183, 8.895, 5.166], [4.018, 7.64, 15.943], [5.228, 5.435, 12.337], [0.887, 2.538, 16.086], [9.061, 5.041, 21.893], [6.018, 7.898, 18.994], [7.348, 6.643, 18.188], [1.53, 8.595, 16.732], [0.312, 0.906, 22.186], [5.561, 8.814, 23.283], [2.057, 3.568, 23.285], [5.561, 10.288, 21.894], [3.668, 1.92, 16.348], [8.312, 6.923, 15.006], [5.56, 2.316, 21.7], [6.07, 2.663, 18.712], [5.733, 10.214, 17.471], [3.809, 2.271, 23.658], [0.31, 2.276, 23.658], [2.015, 0.503, 18.033], [5.47, 4.293, 19.733], [9.06, 3.57, 23.285], [2.062, 10.291, 21.9], [9.226, 9.742, 19.579], [5.557, 3.566, 23.285], [3.583, 8.948, 18.782], [0.311, 7.524, 23.659], [9.064, 8.819, 23.287], [7.44, 1.443, 17.672], [2.061, 2.318, 21.7], [5.562, 5.337, 18.067], [3.81, 0.904, 22.185], [3.808, 6.153, 22.178], [8.699, 4.151, 16.363], [5.564, 7.564, 21.696], [9.757, 7.916, 15.937], [7.306, 2.271, 23.656], [2.085, 2.38, 17.632], [0.286, 5.75, 20.158], [2.013, 4.902, 19.578], [7.311, 7.521, 23.652], [0.31, 6.158, 22.182], [0.752, 9.211, 14.99], [0.306, 4.718, 23.712], [9.344, 5.516, 17.87], [1.808, 6.098, 18.03], [8.945, 10.658, 17.935], [3.809, 4.712, 23.706], [0.194, 7.341, 17.772], [0.899, 3.338, 19.029], [9.066, 2.32, 21.702], [2.061, 8.817, 23.285], [3.469, 3.686, 18.491], [3.872, 0.48, 20.158], [7.254, 10.66, 19.933], [7.287, 5.333, 19.951], [7.309, 4.714, 23.708], [8.814, 7.924, 18.709], [9.063, 10.291, 21.898], [7.177, 8.177, 16.413], [5.45, 9.314, 14.817], [5.56, 5.038, 21.893], [2.047, 9.966, 19.718], [8.769, 2.891, 17.999], [3.812, 7.519, 23.652], [2.059, 7.568, 21.698], [9.071, 7.57, 21.699], [0.278, 0.5, 20.155], [7.309, 6.153, 22.181], [0.598, 8.637, 19.274], [2.057, 5.04, 21.897], [7.31, 0.903, 22.185], [3.813, 9.961, 23.71], [7.309, 9.963, 23.711], [0.313, 9.966, 23.715], [5.422, 9.684, 19.563], [7.324, 0.402, 15.66], [3.871, 5.647, 20.128], [7.222, 2.057, 13.962], [0.892, 2.412, 13.483], [7.353, 5.632, 16.336], [3.398, 9.904, 16.595], [9.56, 4.31, 13.082], [4.61, 7.389, 10.666], [5.031, 3.619, 16.722], [-0.32, 0.372, 14.83], [9.366, 4.124, 19.699], [1.135, 1.664, 11.351], [4.762, 4.358, 14.714], [2.406, 10.301, 14.756], [6.98, 2.847, 16.144], [3.148, 1.997, 14.037], [3.947, 6.917, 18.039], [6.091, 6.726, 14.348]]}, "run_times": ["melt and quench of 2 cells with the learned potential PET-MAD, 64 runs (162 atoms): 2,284 to 5,014 s each on 4 vCPUs (AMD EPYC, Intel Xeon).", "r²SCAN relaxation, 128 runs (162 atoms): 101 to 951 s each on 16 vCPUs (AMD EPYC, Intel Xeon).", "HSE06 single point, 4 runs (162 atoms): 421 to 576 s each on 16 vCPUs (AMD EPYC)."]}